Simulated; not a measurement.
{"formula": "Na2PbI4", "space_group": "Cmmm", "property": "point defect", "of": {"defect": "Ni on Na's site"}, "method": {"name": "r²SCAN+rVV10 supercell at one k-point, searched from several starting structures in PBEsol, corrected for its size, and set against HSE06's band edges", "program": "VASP 6.6.1, with our DFT code for the band edges and the permittivity, and pydefect 0.10.1 for the correction", "known_error": "Twenty-nine levels of Ti to Cu, nearly all in tetrahedral semiconductors, were 0.2 eV from measured ones on average, but both in gaps of over 3.5 eV were 0.8 too high; formation energies were 0.5 eV off for Schottky and Frenkel pairs, nearly all in halides, and a like calculation of neutral oxygen vacancies was 0.8 eV off."}, "notes": ["Charges from +3 to −3 were calculated, in a supercell of 56 atoms whose images lie 12.8 Å apart. There, at one mean-value k-point, away from Γ, VASP relaxed 36 defect structures with PBEsol, and then, with r²SCAN+rVV10, the best at each charge that the defect held. A relaxation stops, often at its first step in the second functional, once it is predicted to gain under 4 meV more in the first or 8 meV in the second, and that gain is counted. One that runs out of steps may have up to 50 meV left. The size correction (after Kumagai and Oba) uses a static permittivity of 6.7 to 13.7 by axis.", "The remaining notes are on the crystal's structure and ground state.", "Without spin–orbit coupling, the gap in r²SCAN+rVV10 of a halide of Tl or Pb is typically about 10% too narrow.", "With spin–orbit coupling a gap in r²SCAN+rVV10 is usually too narrow, so it needn't be nearer the real one than the gap without."], "caution": "Some of these results are doubtful; see the notes after them.", "values": {"stable_charges": null, "transition_levels": null, "formation_energy_with_fermi_level_at_valence_band_top_eV": null, "formation_energy_with_fermi_level_in_mid_gap_eV": null}, "structure": {"cell": {"a": 8.981, "b": 12.824, "c": 4.543}, "sites": [["Na", "4e", 0.25, 0.25, 0], ["Pb", "2c", 0.5, 0, 0.5], ["I", "4g", 0.2434, 0, 0], ["I", "4j", 0, 0.2481, 0.5]], "relaxed_in": "r²SCAN+rVV10", "starting_structure": "a calculated one from the Alexandria database"}, "ground_state": {"method": "r²SCAN+rVV10", "program": "our DFT code", "energy_above_hull_meV_per_atom": 2, "magnetic_order": "none"}, "notes_on_the_results": {"notes": ["The band edges are HSE06's, by our DFT code, 3.6 eV apart. Aligned by the mean electrostatic potential, HSE06's valence-band top lies 0.26 eV below r²SCAN+rVV10's, and its conduction-band bottom 0.12 eV above r²SCAN+rVV10's, whose gap is 3.18 eV with the supercell's settings. These values leave out spin–orbit coupling, which narrows the ground state's gap by 0.64 eV. Unless it is said below, a deep level stays put while those edges move, so its depth changes by that edge's shift.", "The defect's levels aren't settled, since at a charge of −1 a run didn't finish or didn't settle.", "The study goes on without counting those runs of the defect, so none of the numbers below is settled. As the Fermi level rises through the gap, the defect's charge goes from +1 to 0, then −1, then −2. (+1/0) lies 1.52 eV above the valence-band top and 2.05 eV below the conduction-band bottom. (0/−1) lies 2.35 eV above the valence-band top and 1.22 eV below the conduction-band bottom. (−1/−2) lies 3.09 eV above the valence-band top and 0.48 eV below the conduction-band bottom.", "At a charge of +1, with two unpaired electrons and 81% of the atoms' spin on one Ni, it has 6 I at 2.85 Å, where Na had 6 I at 3.20 Å. At a charge of 0, with one unpaired electron and 93% of the atoms' spin on one Ni, it has 3 I at 2.52 to 2.62 Å and 1 Pb at 2.96 Å, where Na had 6 I at 3.20 Å (of which 3 I are now 4.19 to 4.49 Å away), and lies 1.6 Å off the site. At a charge of −1, it has 3 I at 2.48 to 2.72 Å and 1 Pb at 2.57 Å, where Na had 6 I at 3.20 Å (of which 3 I are now 4.50 to 4.82 Å away), and lies 2.0 Å off the site. At a charge of −2, with one unpaired electron and 72% of the atoms' spin on one Ni, it has 2 I at 2.47 to 2.58 Å and 2 Pb at 2.54 to 2.64 Å, where Na had 6 I at 3.20 Å (of which 4 I are now 3.80 to 5.41 Å away), and lies 2.3 Å off the site, and one Pb atom has moved 0.8 Å towards the defect's site.", "Formation energy, not settled: 1.85 eV with the Fermi level in mid-gap (0.33 eV at the valence-band top and 0.15 eV at the conduction-band bottom), under the conditions of growth that favour the defect most, with chemical potentials, counted from the elements at 0 K, of 0.00 eV for Ni and −1.88 eV for Na, in equilibrium with I₂ gas at 1000 K and 1 bar, elemental Ni and solid NaI from the Materials Project. These energies put the crystal 2 meV per atom above its competing phases of other formulas, which is within the functional's error, so it is taken as level with them, which narrows the chemical potentials' range or fixes them.", "At a charge of +1 the defect can capture an electron from the conduction-band bottom, which frees 2.05 eV. Its luminescence isn't settled, since its levels aren't, so these numbers are only for information. The atoms then rearrange, by 17.1 amu^½ Å in mass-weighted distance, and give 0.73 eV to phonons, so the emission peaks at 1.31 eV. Of that relaxation, 0.20 eV is the correction for the cell's size, mostly for the ions' polarisation beyond it. The motion and its forces are only those within the cell. An atom moves by 1.5 Å or more, so that distance is too long if a like site lies nearer. By the forces that set off that motion, the phonons' mean energy is 8 meV, and so the Huang–Rhys factor is 91. That makes the band 0.18 eV wide at half its height in the cold, and 0.46 eV at 300 K. The two states' parabolas cross 0.59 eV up, which is the classical barrier to capture without light. Any error in HSE06's gap passes into these energies.", "At a charge of −1 at least one starting structure didn't settle, or rearranged the whole cell, and is left out. Where Ni has a partly filled d or f shell, its levels are less sure, since r²SCAN misplaces such a shell. At a charge of +3 a state with four unpaired electrons lay lowest in PBEsol, but had some of its charge in a band. So the one that was kept, with no unpaired electrons, may be an excited state, and that charge more stable than it seems.", "At a charge of −1 and −2 it has moved so far that it is really an interstitial beside a vacancy. Only the nearest neighbours are listed, so longer bonds may be left out."]}, "run_times": {"this_property": ["Our DFT code, r²SCAN single point, 2 runs (7 atoms): 7 s (32 k-points) and 9 s (144 k-points) on 4 vCPUs (Intel Xeon).", "Our DFT code, r²SCAN single point with band energies, 3 runs (7 atoms): from 6 s (105 k-points, bands at 4 k-points) to 9 s (32 k-points, bands at 64 k-points) on 4 vCPUs, summing to 22 s.", "Our DFT code, HSE06 single point with band energies (7 atoms, 36 k-points, bands at 5 k-points): 66 s on 16 vCPUs (Intel Xeon).", "Our DFT code, r²SCAN DFPT Γ-point phonons, permittivity and Born charges with their ground state (7 atoms, 32 k-points, 150-point k-mesh for the density and further k-points of its own for the field's response): 26 s on 16 vCPUs (Intel Xeon).", "pydefect, finite-size charge corrections, 39 runs: 1 to 4 s each on 4 vCPUs, summing to 88 s.", "Its runs, timed or not, include those on the perfect crystal, and any on an element, but not those behind its hull of competing phases."]}}